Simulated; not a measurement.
{"formula": "Mg2SeS", "space_group": "P3m1", "property": "point defect", "of": {"defect": "interstitial H"}, "method": {"name": "HSE06 supercell at one k-point, with the atoms held where r²SCAN left them after a search in PBEsol, and corrected for its size", "program": "VASP 6.6.1, with our DFT code for the band gap and the permittivities, and pydefect 0.10.1 for the correction", "known_error": "Hydrogen's levels were 0.09 eV from measured ones on average in eight semiconductors, though in wide gaps it came out deep where a shallow state is also seen."}, "notes": ["Charges from +1 to −1 were calculated, in a supercell of 48 atoms whose images lie 10.6 Å apart. There, at one mean-value k-point, away from Γ, VASP relaxed eleven defect structures with PBEsol, and then, with r²SCAN, the best at each charge that the defect held. A relaxation stops, often at its first step in the second functional, once it is predicted to gain under 4 meV more in the first or 8 meV in the second, and that gain is counted. One that runs out of steps may have up to 50 meV left. The size correction (after Kumagai and Oba) uses a static permittivity of 6.4 to 7.0 by axis.", "Only its likeliest places were calculated, so a lower one may have been missed. Only the nearest neighbours are listed, so longer bonds may be left out.", "The remaining notes are on the crystal's structure and ground state.", "The gap in r²SCAN is typically 20 to 30% too narrow, by our tests."], "caution": "Some of these results are doubtful; see the notes after them.", "structure": {"cell": {"a": 4.123, "c": 6.64}, "sites": [["Mg", "1a", 0, 0, 0], ["Mg", "1b", "1/3", "2/3", 0.4769], ["Se", "1a", 0, 0, 0.6111], ["S", "1b", "1/3", "2/3", 0.1073]], "relaxed_in": "r²SCAN", "starting_structure": "a calculated one from the Open Quantum Materials Database"}, "values": {"host_band_gap_eV": 3.86, "stable_charges": [1, -1], "transition_levels": [{"charges": "+1/-1", "above_valence_band_eV": 2.37, "below_conduction_band_eV": 1.49}]}, "ground_state": {"method": "r²SCAN", "program": "our DFT code", "energy_above_hull_meV_per_atom": 21, "magnetic_order": "none"}, "notes_on_the_results": {"notes": ["VASP then ran HSE06 on three of the defect's structures and on the perfect cell, with the atoms held. Those are the states that were stable in r²SCAN or might become so, and the hybrid hasn't tested any other charge. The valence-band top is the perfect cell's highest level, moved by r²SCAN's step from its k-point to the true top, and the gap of 3.9 eV is HSE06's by our DFT code.", "As the Fermi level rises through the gap, the defect's charge goes from +1 to −1. (+1/−1) lies 2.37 eV above the valence-band top and 1.49 eV below the conduction-band bottom. It takes more than one electron at once (negative U), and there the charge 0 lies 0.85 eV higher.", "Counting from the valence-band top, the study from r²SCAN's energies, in the same gap, has (+1/−1) at 2.29 eV.", "At a charge of +1, it has 1 S at 1.35 Å, and one Mg atom has moved 1.4 Å away from it. At a charge of −1, it has 3 Mg at 2.00 to 2.03 Å.", "At a charge of +1 at least one starting structure didn't settle, or rearranged the whole cell, and is left out.", "HSE06 often makes so wide a gap too narrow, by a few tenths of an eV or, in the widest, by over 2 eV, so levels may lie further from one edge or both than is given, and one just inside the true gap may be missed."]}, "run_times": {"this_property": ["Our DFT code, r²SCAN single point (4 atoms, 144 k-points): 3 s on 4 vCPUs (AMD EPYC).", "Our DFT code, HSE06 single point with band energies (4 atoms, 75 k-points, bands at 1 k-point): 10 s on 16 vCPUs (AMD EPYC).", "Our DFT code, r²SCAN single point with band energies (4 atoms, 240 k-points, bands at 4 k-points): 6 s on 4 vCPUs (AMD EPYC).", "Our DFT code, r²SCAN DFPT Γ-point phonons, permittivity and Born charges with their ground state (4 atoms, 144 k-points, further k-points of its own for the field's response): 18 s on 4 vCPUs (AMD EPYC).", "pydefect, finite-size charge corrections, 13 runs: 2 to 3 s each on 4 vCPUs (AMD EPYC), summing to 32 s.", "Its runs, timed or not, include those on the perfect crystal, and the semilocal search for the defect's structures."]}}